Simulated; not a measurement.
{"formula": "CdSnAs2", "space_group": "I-42d", "property": "phonon-limited electrical resistivity", "method": {"name": "An attempt at harmonic phonons and their coupling to the electrons by linear response in r²SCAN, without spin–orbit coupling", "program": "dft", "known_error": "In our tests, several metals that have been made had an imaginary phonon in PBEsol, and of the 48 that didn't, three had one in r²SCAN."}, "notes": ["The second relaxation and the linear response have no dispersion forces."], "caution": "The crystal's structure or ground state is in some doubt; see the notes after the results.", "values": {"resistivity_300K_microohm_cm": null}, "structure": {"cell": {"a": 6.116, "c": 11.964}, "sites": [["Cd", "4a", 0, 0, 0], ["Sn", "4b", 0, 0, 0.5], ["As", "8d", 0.2541, 0.25, 0.125]], "relaxed_in": "r²SCAN+rVV10", "starting_structure": "a calculated one from the Materials Project"}, "ground_state": {"method": "r²SCAN+rVV10", "program": "dft", "energy_above_hull_meV_per_atom": 0, "magnetic_order": "none"}, "notes_on_the_results": {"notes": ["No value is given. Its phonons are real at the calculated wavevectors but come out imaginary between them, as they do in a crystal that is nearly unstable, or on a mesh that is too coarse. One such is 1.6i meV, at q = (0.08, 0, 0) in the reciprocal axes of the cell that is given, which may be a real instability or the interpolation's fault. There were 2 runs, in which the phonons' mesh, the k-points and the Fermi surface's mesh stood for supercells of the following widths. At 12, 36 and 96 Å, some phonons came out imaginary between the calculated wavevectors. At 17, 34 and 103 Å, the run couldn't be completed. For the linear response, the crystal was first relaxed again in r²SCAN, where its volume is 1.4% larger.", "The remaining notes are on the crystal's structure and ground state.", "The ground state's bands, in r²SCAN+rVV10, touch or overlap only slightly, and that functional can close a real gap."]}, "run_times": {"this_property": ["r²SCAN single point, 2 runs (8 atoms): 9 s (75 k-points) and 25 s (392 k-points) on 4 vCPUs (AMD EPYC).", "r²SCAN relaxation (8 atoms, 200 k-points, 5 steps): 68 s on 4 vCPUs (Intel Xeon).", "r²SCAN DFPT electron–phonon coupling with its ground state, Boltzmann resistivity and Eliashberg equations, stopped early after an imaginary phonon (8 atoms, 243 k-points, 9-point q-mesh): 75 min on 60 vCPUs (Intel Xeon).", "r²SCAN DFPT electron–phonon coupling with its ground state, Boltzmann resistivity and Eliashberg equations, stopped by an error (8 atoms, 128 k-points, 16-point q-mesh): 46 min on 60 vCPUs (Intel Xeon).", "Together these used 121 vCPU-hours."]}}